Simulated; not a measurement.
{"formula": "La6P2Se3S", "space_group": "C2/m", "property": "pair of antisites", "of": {"defect": "S and Se on each other's sites", "charge": 0}, "method": {"name": "r²SCAN+rVV10 supercell, relaxed in a fixed cell", "program": "dft", "known_error": "It wasn't checked against measurement; in our tests larger cells changed it by up to 0.52 eV, and may change it by more where the two atoms aren't neighbours or leave their sites."}, "notes": ["Two nearby atoms of unlike elements, from among S and Se, were exchanged in a supercell of 48 atoms that repeats every 11.2 Å, and all atoms were relaxed in the fixed cell.", "An element's sites are numbered in the order in which the structure lists them."], "values": {"energy_to_exchange_two_nearby_atoms_eV": 0.12}, "structure": {"cell": {"a": 18.652, "b": 4.253, "c": 8.564, "beta": 103.93}, "sites": [["La", "4i", 0.1639, 0, 0.5936], ["La", "4i", 0.1707, 0, 0.074], ["La", "4i", 0.4959, 0, 0.2573], ["P", "4i", 0.3341, 0, 0.1683], ["Se", "2a", 0, 0, 0], ["Se", "4i", 0.3336, 0, 0.6663], ["S", "2c", 0, 0, 0.5]], "relaxed_in": "r²SCAN+rVV10", "starting_structure": "a calculated one from the Alexandria database"}, "ground_state": {"method": "r²SCAN+rVV10", "program": "dft", "energy_above_hull_meV_per_atom": 2, "magnetic_order": "none"}, "notes_on_the_results": {"notes": ["The cheapest pair is S–Se1 (4.28 Å), whose exchange takes 0.12 eV.", "The mean distance to the atoms that were nearest to each site goes from 2.96 to 3.03 Å with Se on S's site (6 La) and from 3.08 to 3.02 Å with S on Se1's site (6 La).", "A learned potential (PET-OMat) gave DFT its first guesses, and found no other low minimum by pushing the atoms around this pair, leaving aside any in which it goes back. Also relaxed: S–Se2 (4.28 Å), 0.01 eV higher. The relaxation kept any symmetry that the pair has, which may be all that stops its atoms from going back."]}, "run_times": {"this_property": ["The learned potential PET-OMat, relaxations of a supercell with an antisite pair (48 atoms, 2 defect positions): 17 s on 16 vCPUs (AMD EPYC).", "r²SCAN+rVV10 relaxation in a fixed cell, 3 runs (48 atoms, 18 k-points, 4 steps): 72 s to 2.0 min each on 16 vCPUs, summing to 4.7 min.", "r²SCAN+rVV10 single point, 3 runs: from 69 s (12 atoms, 480 k-points) to 9.2 min (48 atoms, 120 k-points) on 16 vCPUs, summing to 15 min.", "r²SCAN+rVV10 single point (12 atoms, 72 k-points): 48 s on 4 vCPUs (Intel Xeon).", "Together these used 5.4 vCPU-hours.", "Its runs, timed or not, include those on the perfect crystal."]}}